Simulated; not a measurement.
{"title": "On ZnF₂(110), one Zn atom takes 2 NMe₂ in exchange for the surface's halide", "sort": "ligand exchange", "process": "A model of a step in thermal atomic layer etching. Materials and reagents are varied systematically, so this pair needn't be a known or workable etch.", "surface": "ZnF₂(110). The reacting atom is one of the top Zn atoms, chosen for its low coordination. It starts with 5 F as neighbours, of which no F is terminal.", "notation": "Each energy is that of its equation's right side less the left, so it's negative where energy is released. What isn't in square brackets is a gas. NMe₂ is dimethylamide.", "series": [{"series": "On fluorides and fluorinated surfaces, a metal atom takes 2 NMe₂ in exchange for the surface's halide", "what_changes": "the surface", "here": "ZnF₂(110)"}, {"series": "On the (110) face of a rutile difluoride, a metal atom takes 2 NMe₂ in exchange for the surface's halide", "what_changes": "the compound", "here": "ZnF₂"}, {"series": "On ZnF₂(110), one Zn atom takes 2 of an anionic ligand in exchange for the surface's halide", "what_changes": "the ligand", "here": "NMe₂"}, {"series": "On ZnF₂(110), one Zn atom takes one NMe₂ after another", "what_changes": "their number", "here": 2}, {"series": "On fluorides and fluorinated surfaces, a metal atom takes as many NMe₂ as its valence", "what_changes": "the surface", "here": "ZnF₂(110)"}], "method": {"slab": "The slab was cut from the crystal, at r²SCAN+rVV10's lattice, as a stoichiometric and nonpolar one whose ending the learned potential PET-MAD chose. Both its sides were relaxed in r²SCAN+rVV10 before its lowest atoms were held. For this record DFT relaxed all but the 40 held atoms of the slab's 144 (Zn₄₈F₉₆), in a periodic cell of 13.24 by 14.13 Å at 62° (1.65 nm²) that is 30 Å high.", "dft": "Plane-wave PAW DFT in our DFT code, with a cutoff of 570 eV (around which the plane waves fade out), the Γ point alone, Gaussian smearing of 0.02 eV and a dipole correction. Each gas is one molecule in a box, at the same cutoff. Structures were converged on r²SCAN+rVV10's own forces, to 0.03 eV/Å unless a doubt says otherwise, by our optimiser, in which a learned potential only chooses the next point. Each energy is then a single point with a search for lower electronic states, magnetic ones included. The values in HSE06-D3(BJ), rev-vdW-DF2, RPBE and ωB97M-V are such single points on r²SCAN+rVV10's structures, and not those methods' own minima or saddles. RPBE has no dispersion term, so can put a state that dispersion binds, as it does a large adsorbed molecule, far too high.", "search": "Each changed surface was searched with the potential PET-MAD-S 1.6, learned from r²SCAN without spin, with D3(BJ) added, in 144 to 624 relaxations from random starts, short hot dynamics, ligands placed anew and hops of anions. Only forms in which every ligand is whole and bonded to the reacting atom, and no other metal atom has moved by over 1.6 Å, were counted. Those counts include a deeper search, from new starts and with more moves of anions, for the surface with 2 NMe₂ on its Zn atom and 2 F fewer and the surface without its Zn atom and 2 F. The vacancy was also searched without the limit on moves. Molecules' shapes and spins were searched with the learned potential OrbMol-v2. DFT relaxed the lowest one or few of each, and its own lowest is given. A lower form may exist.", "crystal": "The bulk crystal is ZnF₂ in the space group P4_2/mnm, relaxed in r²SCAN+rVV10, with a 5×5×7 mesh of k-points."}, "known_errors": ["This sort missed our check against the temperatures at which chlorosilanes and TiCl₄ begin to etch fluoride powders, which tests only an order. Over 17 cases, the energy of an atom's whole removal from one flat face in r²SCAN+rVV10 put 28 of 38 like pairs (74%) in the measured order, where the mark was 75% and chance gives 50%. Those cases rest on seven slabs, and no other ligand or sort of surface was tested.", "A search with twice the effort and another seed led DFT to a form of one of the changed surfaces over 0.1 eV lower in 11 of 46 repeated cases (by up to 1.33 eV). Those repeats were made without any deeper search. On halides, slabs with 1.5 to 2.1 times the atoms changed 12 cases' energies by 0.076 eV on average (2.1% of their mean size), and by at most 0.22. VASP, on the same structures and where it found the same total moments, changed 26 cases' energies by 0.035 eV on average (1.3% of their mean size), and by at most 0.18. A finer k-mesh changed 24 cases' energies by 0.007 eV on average (0.2% of their mean size), and by at most 0.08.", "With two or more ligands on the atom, one search alone can miss a far lower form. ", "Molecules and crystals passed our check of the changes between like cases, against measured or tabulated enthalpies, which include the vibrations that these energies lack. r²SCAN+rVV10's mean errors, with their shares of the enthalpies' mean size, were 0.17 eV (5%) for 19 sublimations of halides, 0.10 eV (9%) for 13 gaseous dimers and adducts, 0.31 eV (33%) for 9 gas reactions that each exchange two to four F for Cl (half of it from InF₃ alone) and 0.33 eV (35%) for 4 reactions that form gaseous acetylacetonates. In the first two groups its values mostly lie above the enthalpies. On r²SCAN+rVV10's structures the four shares were 4, 8, 50 and 52% in HSE06-D3(BJ); 11, 10, 39 and 46% in rev-vdW-DF2; 43, 42, 41 and 53% in RPBE; 4, 5, 35 and 24% in ωB97M-V.", "Energies are electronic ones, extrapolated to no smearing, with no zero-point, thermal or entropy terms and no spin–orbit coupling. They hold for this slab and coverage, and the slab's size wasn't varied for this case.", "These are differences between minima. No barrier was calculated, nor any decomposition of the ligands, and each gas is the one written molecule, though some would condense or form larger ones."], "values": [{"quantity": "energy to take up the last ligand from its acid", "definition": "[the surface with 1 NMe₂ on its Zn atom and 1 F fewer] + HNMe₂ → [the surface with 2 NMe₂ on its Zn atom and 2 F fewer] + HF", "eV": {"r²SCAN+rVV10": 1.03, "HSE06-D3(BJ)": 0.73, "rev-vdW-DF2": 0.65, "RPBE": 0.51, "ωB97M-V": 1.01}, "agreement": "The 4 methods with dispersion agree on the sign, and span 0.38 eV, or 37% of r²SCAN+rVV10's value. RPBE, without dispersion, has the same sign as r²SCAN+rVV10."}, {"quantity": "energy for the atom to leave with its ligands", "definition": "[the surface with 2 NMe₂ on its Zn atom and 2 F fewer] → [the surface without its Zn atom and 2 F] + Zn(NMe₂)₂", "eV": {"r²SCAN+rVV10": 3.28, "HSE06-D3(BJ)": 2.92, "rev-vdW-DF2": 2.69, "RPBE": 0.89, "ωB97M-V": 3.16}, "agreement": "The 4 methods with dispersion agree on the sign, and span 0.59 eV, or 18% of r²SCAN+rVV10's value. RPBE, without dispersion, has the same sign as r²SCAN+rVV10."}, {"quantity": "energy for the atom to leave as its plain halide", "definition": "[the starting surface] → [the surface without its Zn atom and 2 F] + ZnF₂", "eV": {"r²SCAN+rVV10": 4.03, "HSE06-D3(BJ)": 3.59, "rev-vdW-DF2": 3.09, "RPBE": 1.83, "ωB97M-V": 3.85}, "agreement": "The 4 methods with dispersion agree on the sign, and span 0.94 eV, or 23% of r²SCAN+rVV10's value. RPBE, without dispersion, has the same sign as r²SCAN+rVV10."}, {"quantity": "energy of the whole removal from this site", "definition": "[the starting surface] + 2 HNMe₂ → [the surface without its Zn atom and 2 F] + Zn(NMe₂)₂ + 2 HF", "eV": {"r²SCAN+rVV10": 5.27, "HSE06-D3(BJ)": 4.77, "rev-vdW-DF2": 4.24, "RPBE": 3.19, "ωB97M-V": 5.11}, "agreement": "The 4 methods with dispersion agree on the sign, and span 1.03 eV, or 20% of r²SCAN+rVV10's value. RPBE, without dispersion, has the same sign as r²SCAN+rVV10."}, {"quantity": "energy of the vacancy's healing", "definition": "[the surface without its Zn atom and 2 F] → [the surface without its Zn atom and 2 F, with its other metal atoms free to change sites]", "eV": {"HSE06-D3(BJ)": -0.65, "rev-vdW-DF2": -0.64, "RPBE": -0.57, "ωB97M-V": -0.68}}, {"quantity": "energy of the whole removal from the bulk crystal", "definition": "[one Zn atom's share of the bulk crystal] + 2 HNMe₂ → Zn(NMe₂)₂ + 2 HF", "eV": {"r²SCAN+rVV10": 4.09, "HSE06-D3(BJ)": 3.76, "rev-vdW-DF2": 3.31, "RPBE": 2.63, "ωB97M-V": 3.99}, "agreement": "The 4 methods with dispersion agree on the sign, and span 0.78 eV, or 19% of r²SCAN+rVV10's value. RPBE, without dispersion, has the same sign as r²SCAN+rVV10."}, {"quantity": "energy to take up the last ligand from another reagent", "definition": "[the surface with 1 NMe₂ on its Zn atom and 1 F fewer] + Ga(NMe₂)₃ → [the surface with 2 NMe₂ on its Zn atom and 2 F fewer] + GaF(NMe₂)₂", "eV": {"r²SCAN+rVV10": 0.29, "HSE06-D3(BJ)": 0.04, "rev-vdW-DF2": -0.05, "RPBE": -0.4, "ωB97M-V": 0.31}, "agreement": "The 4 methods with dispersion disagree on the sign, and span 0.36 eV, or 124% of r²SCAN+rVV10's value. RPBE, without dispersion, has the opposite sign to r²SCAN+rVV10."}, {"quantity": "energy of the whole removal from this site by that reagent", "definition": "[the starting surface] + 2 Ga(NMe₂)₃ → [the surface without its Zn atom and 2 F] + Zn(NMe₂)₂ + 2 GaF(NMe₂)₂", "eV": {"r²SCAN+rVV10": 3.8, "HSE06-D3(BJ)": 3.41, "rev-vdW-DF2": 2.85, "RPBE": 1.36, "ωB97M-V": 3.72}, "agreement": "The 4 methods with dispersion agree on the sign, and span 0.95 eV, or 25% of r²SCAN+rVV10's value. RPBE, without dispersion, has the same sign as r²SCAN+rVV10."}], "notes": ["In the search for the surface with 2 NMe₂ on its Zn atom and 2 F fewer, the learned potential met a form 1.75 eV below its own lowest, in which a ligand broke up or bonded to another atom than a metal's, and which DFT didn't calculate. That form was passed over, so the state may be metastable.", "With 2 NMe₂, the Zn atom has moved 3.0 Å from its site, and is already partly removed.", "The energies of leaving and removal are to the vacancy at the atom's own site. Adding the energy of healing gives them once its neighbours have moved."], "states": {"about": "All of these are r²SCAN+rVV10's, unless a key names another method. An atom's number is its place in the cell, and a bonded neighbour is any atom within about 1.3 times the sum of the covalent radii. A slab's gap and edges are those of the whole thin slab at its k-points, surface states and underside included, so they aren't the material's own. Where a molecule has no bound empty level, its LUMO is a state of its box. The dipole is the whole cell's, and is positive where its positive end is on top. Numbers differ from state to state. Positions are those of the reacting atom, its ligands and their bonded neighbours, or of the atoms around a vacancy, with the vacuum along +z.", "each": [{"state": "the starting surface", "formula": "Zn₄₈F₉₆", "bonded_neighbours_Å": {"Zn43": "F87 1.96, F100 2.00, F120 2.00, F97 2.00, F123 2.00"}, "bonds_that_tie_it_to_the_surface_Å": {"Zn43": [1.96, 2.0, 2.0, 2.0, 2.0]}, "bader_charges_e": {"Zn43": 1.52}, "gap_eV": {"r²SCAN+rVV10": 3.79, "HSE06-D3(BJ)": 5.55}, "band_edges_from_the_vacuum_eV": {"r²SCAN+rVV10": {"highest_filled": -8.34, "lowest_empty": -4.55}, "HSE06-D3(BJ)": {"highest_filled": -9.63, "lowest_empty": -4.08}}, "dipole_e_Å": -0.05, "positions_Å": "Zn43 9.98 6.24 13.81; F87 9.83 6.24 11.85; F97 11.22 4.68 13.87; F100 11.22 7.80 13.88; F120 8.77 4.68 14.12; F123 8.77 7.80 14.12"}, {"state": "the surface with 1 NMe₂ on its Zn atom and 1 F fewer", "formula": "Zn₄₈C₂H₆NF₉₅", "other_starts_relaxed_by_dft_lie_higher_by_eV": [0.11, 0.19, 1.07], "bonded_neighbours_Å": {"Zn43": "N144 1.99, F87 1.99, F97 2.02, F120 2.09, F100 2.11"}, "bonds_that_tie_it_to_the_surface_Å": {"Zn43": [1.99, 2.02, 2.09, 2.11]}, "ligands'_bonds_to_metal_atoms_Å": ["NMe₂: N144–Zn43 1.99, N144–Zn44 1.98"], "rise_from_its_starting_place_Å": 0.09, "bader_charges_e": {"Zn43": 1.39, "N144": -1.17, "sum over the ligands": -0.4}, "gap_eV": {"r²SCAN+rVV10": 3.08, "HSE06-D3(BJ)": 4.26}, "dipole_e_Å": 0.53}, {"state": "the surface with 2 NMe₂ on its Zn atom and 2 F fewer", "formula": "Zn₄₈C₄H₁₂N₂F₉₄", "other_starts_relaxed_by_dft_lie_higher_by_eV": [0.21, 0.24, 0.36, 0.48], "bonded_neighbours_Å": {"Zn43": "N152 1.92, N143 1.94, F100 2.06, F130 2.14"}, "bonds_that_tie_it_to_the_surface_Å": {"Zn43": [2.06, 2.14]}, "ligands'_bonds_to_metal_atoms_Å": ["NMe₂: N143–Zn22 2.09, N143–Zn43 1.94", "NMe₂: N152–Zn43 1.92, N152–Zn44 2.03"], "rise_from_its_starting_place_Å": 1.83, "bader_charges_e": {"Zn43": 1.22, "N143": -1.15, "N152": -1.17, "sum over the ligands": -0.91}, "gap_eV": {"r²SCAN+rVV10": 2.42, "HSE06-D3(BJ)": 3.6}, "band_edges_from_the_vacuum_eV": {"r²SCAN+rVV10": {"highest_filled": -5.95, "lowest_empty": -3.53}, "HSE06-D3(BJ)": {"highest_filled": -6.64, "lowest_empty": -3.05}}, "dipole_e_Å": 0.96, "positions_Å": "Zn22 13.09 4.77 14.24; Zn43 11.81 7.69 15.63; Zn44 9.91 9.23 14.02; F100 11.50 7.82 13.60; F130 13.27 9.13 15.03; N143 12.82 6.06 15.87; C144 14.10 6.28 16.58; C145 11.95 5.24 16.77; H146 14.61 5.32 16.75; H147 13.94 6.74 17.56; H148 14.75 6.94 16.01; H149 11.81 5.74 17.73; H150 12.41 4.26 16.95; H151 10.98 5.08 16.30; N152 10.31 8.83 15.98; C153 10.58 10.04 16.78; C154 9.19 8.08 16.59; H155 11.43 10.58 16.39; H156 10.78 9.78 17.83; H157 9.70 10.70 16.77; H158 8.98 7.18 16.01; H159 8.28 8.69 16.60; H160 9.43 7.80 17.62"}, {"state": "HNMe₂", "formula": "C₂H₇N", "bonded_neighbours_Å": {"H1": "N2 1.01"}, "bader_charges_e": {"H1": 0.34, "N2": -1.03}}, {"state": "HF", "formula": "HF", "bonded_neighbours_Å": {"H1": "F2 0.92"}, "bader_charges_e": {"H1": 0.72, "F2": -0.72}}, {"state": "the surface without its Zn atom and 2 F", "formula": "Zn₄₇F₉₄", "other_starts_relaxed_by_dft_lie_higher_by_eV": [0.1, 0.11], "bonded_neighbours_Å": {"F86": "Zn15 1.92, Zn17 1.93", "F96": "Zn42 1.90, Zn22 1.92", "F99": "Zn24 1.90, Zn43 1.91", "F119": "Zn42 1.91, Zn36 1.92", "Zn43": "F128 1.88, F99 1.91, F90 1.99, F124 2.08, F102 2.10", "Zn36": "F131 1.91, F119 1.92, F121 1.96, F118 2.06, F120 2.14", "Zn38": "F128 1.93, F132 1.93, F131 1.95, F123 2.15, F122 2.17, F121 2.22", "Zn22": "F127 1.92, F96 1.92, F97 1.97, F94 2.00, F95 2.18"}, "gap_eV": {"r²SCAN+rVV10": 3.79, "HSE06-D3(BJ)": 5.56}, "dipole_e_Å": 0.13, "positions_Å": "Zn22 13.20 4.50 13.74; Zn36 6.74 4.86 13.82; Zn38 6.72 7.88 14.09; Zn43 10.00 9.27 13.84; F86 9.79 6.23 11.87; F96 11.29 4.52 13.95; F99 11.41 7.98 13.91; F119 8.34 4.06 14.52"}, {"state": "Zn(NMe₂)₂", "formula": "ZnC₄H₁₂N₂", "bonded_neighbours_Å": {"Zn1": "N11 1.78, N2 1.78"}, "bader_charges_e": {"Zn1": 1.04, "N2": -1.22, "N11": -1.22}, "homo_lumo_gap_eV": {"r²SCAN+rVV10": 3.98, "HSE06-D3(BJ)": 4.63}, "positions_Å": "Zn1 9.60 9.06 8.28; N2 11.05 10.01 8.73; C3 11.59 10.04 10.06; C4 11.72 10.92 7.83; H5 11.08 9.34 10.72; H6 11.51 11.04 10.51; H7 12.66 9.77 10.07; H8 11.29 10.87 6.83; H9 12.79 10.68 7.75; H10 11.64 11.96 8.18; N11 8.18 8.10 7.83; C12 6.82 8.57 7.93; C13 8.25 6.76 7.28; H14 6.21 7.92 8.58; H15 6.32 8.61 6.95; H16 6.79 9.58 8.35; H17 7.82 6.71 6.27; H18 7.70 6.04 7.90; H19 9.29 6.42 7.22"}, {"state": "ZnF₂", "formula": "ZnF₂", "bonded_neighbours_Å": {"Zn1": "F3 1.71, F2 1.71"}, "bader_charges_e": {"Zn1": 1.36, "F3": -0.68}}, {"state": "the surface without its Zn atom and 2 F, with its other metal atoms free to change sites", "formula": "Zn₄₇F₉₄", "other_starts_relaxed_by_dft_lie_higher_by_eV": [0.11], "bonded_neighbours_Å": {"Zn38": "F122 1.93, F86 1.97, F96 2.01, F120 2.03, F131 2.03", "F86": "Zn38 1.97, Zn15 2.03, Zn17 2.03", "F96": "Zn42 1.98, Zn38 2.01, Zn22 2.12", "F120": "Zn24 2.03, Zn43 2.03, Zn38 2.03", "Zn43": "F122 1.93, F90 1.97, F101 2.01, F120 2.03, F123 2.03", "Zn42": "F82 1.96, F96 1.98, F115 2.00, F93 2.01, F131 2.02", "Zn24": "F128 1.94, F127 1.94, F120 2.03, F98 2.03, F99 2.14, F97 2.14", "Zn36": "F119 1.88, F130 1.91, F117 2.01, F118 2.07, F131 2.07"}, "gap_eV": {"r²SCAN+rVV10": 3.79, "HSE06-D3(BJ)": 5.55}, "dipole_e_Å": 0.3}, {"state": "Ga(NMe₂)₃", "formula": "GaC₆H₁₈N₃", "bonded_neighbours_Å": {"Ga1": "N11 1.81, N20 1.81, N2 1.81"}, "bader_charges_e": {"Ga1": 1.65, "N20": -1.27}}, {"state": "GaF(NMe₂)₂", "formula": "GaC₄H₁₂N₂F", "bonded_neighbours_Å": {"Ga1": "F2 1.76, N3 1.79, N12 1.79"}, "bader_charges_e": {"Ga1": 1.75, "F2": -0.75, "N12": -1.28}}]}, "run_times": ["r²SCAN+rVV10 relaxation in our DFT code, with the learned potential PET-MAD choosing the steps, 15 runs (141 to 160 atoms): 34 to 359 s each on 16 vCPUs (AMD EPYC, Intel Xeon).", "r²SCAN+rVV10 single point in our DFT code, with a search for lower electronic states, 15 runs (141 to 160 atoms): 64 to 455 s each on 16 vCPUs (AMD EPYC, AMD EPYC 9R45, Intel Xeon, Intel Xeon Platinum 8488C).", "search for low forms with the learned potential PET-MAD and D3(BJ), 6 runs (141 to 160 atoms): 1,624 to 4,785 s each on 16 vCPUs (AMD EPYC, Intel Xeon).", "search for low forms with the learned potential PET-MAD and D3(BJ), 2 runs (141 to 144 atoms): 1,988 to 2,667 s each on 32 vCPUs (AMD EPYC, Intel Xeon).", "rev-vdW-DF2 single point in our DFT code, with a search for lower electronic states, 5 runs (141 to 160 atoms): 45 to 194 s each on 16 vCPUs (AMD EPYC, Intel Xeon).", "RPBE single point in our DFT code, with a search for lower electronic states, 5 runs (141 to 160 atoms): 33 to 150 s each on 16 vCPUs (AMD EPYC, Intel Xeon).", "HSE06-D3(BJ) single point in our DFT code, with a search for lower electronic states, 2 runs (141 to 144 atoms): 16 to 18 s each on one H200.", "ωB97M-V single point in our DFT code, with a search for lower electronic states, 2 runs (141 to 144 atoms): 42 to 44 s each on one H200.", "HSE06-D3(BJ) single point in our DFT code, with a search for lower electronic states, 2 runs (152 to 160 atoms): 421 to 605 s each on 16 vCPUs (AMD EPYC 9R45, Intel Xeon 6975P-C).", "a run of our DFT code that needed more memory, 2 runs (152 to 160 atoms): 1,837 to 1,889 s each on 16 vCPUs (Intel Xeon, Intel Xeon Platinum 8488C).", "ωB97M-V single point in our DFT code, with a search for lower electronic states, 3 runs (141 to 160 atoms): 42 to 55 s each on one H100.", "search for a molecule's low forms with the learned potential OrbMol-v2, 6 runs (2 to 28 atoms): 10 to 105 s each on 8 vCPUs (AMD EPYC, Intel Xeon).", "r²SCAN+rVV10 relaxation of a molecule in our DFT code, with the learned potential OrbMol-v2 choosing the steps, 6 runs (2 to 28 atoms): 12 to 39 s each on 16 vCPUs (AMD EPYC).", "r²SCAN+rVV10 single point of a molecule in our DFT code, with a search for lower electronic states, 3 runs (2 to 10 atoms): 30 to 39 s each on 8 vCPUs (AMD EPYC).", "rev-vdW-DF2 single point of a molecule in our DFT code, with a search for lower electronic states, 4 runs (2 to 19 atoms): 16 to 40 s each on 8 vCPUs (AMD EPYC).", "RPBE single point of a molecule in our DFT code, with a search for lower electronic states, 4 runs (2 to 19 atoms): 9 to 128 s each on 8 vCPUs (AMD EPYC, Intel Xeon).", "HSE06-D3(BJ) single point of a molecule in our DFT code, with a search for lower electronic states, 3 runs (2 to 10 atoms): 19 to 29 s each on 8 vCPUs (AMD EPYC).", "ωB97M-V single point of a molecule in our DFT code, with a search for lower electronic states, 3 runs (2 to 10 atoms): 60 to 83 s each on 8 vCPUs (AMD EPYC).", "a run of our DFT code that needed more memory (19 atoms): 28 s on 8 vCPUs (AMD EPYC).", "r²SCAN+rVV10 single point of a molecule in our DFT code, with a search for lower electronic states, 3 runs (19 to 28 atoms): 36 to 158 s each on 16 vCPUs (AMD EPYC, Intel Xeon).", "HSE06-D3(BJ) single point of a molecule in our DFT code, with a search for lower electronic states (19 atoms): 116 s on 16 vCPUs (Intel Xeon).", "ωB97M-V single point of a molecule in our DFT code, with a search for lower electronic states (19 atoms): 370 s on 16 vCPUs (Intel Xeon).", "HSE06-D3(BJ) single point in our DFT code, with a search for lower electronic states (141 atoms): 18 s on one H100.", "rev-vdW-DF2 single point of a molecule in our DFT code, with a search for lower electronic states, 2 runs (20 to 28 atoms): 24 s each on 16 vCPUs (AMD EPYC).", "RPBE single point of a molecule in our DFT code, with a search for lower electronic states, 2 runs (20 to 28 atoms): 15 to 16 s each on 16 vCPUs (AMD EPYC).", "HSE06-D3(BJ) single point of a molecule in our DFT code, with a search for lower electronic states, 2 runs (20 to 28 atoms): 13 to 15 s each on one H200.", "ωB97M-V single point of a molecule in our DFT code, with a search for lower electronic states, 2 runs (20 to 28 atoms): 17 to 29 s each on one H200.", "r²SCAN+rVV10 single point of the bulk crystal in our DFT code, with a search for lower electronic states (6 atoms): 3 s on 16 vCPUs (AMD EPYC).", "rev-vdW-DF2 single point of the bulk crystal in our DFT code, with a search for lower electronic states (6 atoms): 4 s on 16 vCPUs (AMD EPYC).", "RPBE single point of the bulk crystal in our DFT code, with a search for lower electronic states (6 atoms): 3 s on 16 vCPUs (AMD EPYC).", "HSE06-D3(BJ) single point of the bulk crystal in our DFT code, with a search for lower electronic states (6 atoms): 47 s on 16 vCPUs (AMD EPYC).", "ωB97M-V single point of the bulk crystal in our DFT code, with a search for lower electronic states (6 atoms): 15 s on one H200."]}